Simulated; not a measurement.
{"material": "amorphous SiO₂/largely crystalline HfO₂ with an oxide layer of Li, at 10.9×10¹⁴ cations/cm²", "family": "thinner and thicker dipole layers between amorphous silica and largely crystalline hafnia", "design": {"dopant": "Li", "codopant": null, "share": 50, "cations": 12}, "added_cations_1e14_per_cm2": {"Li": 10.88}, "method": "Learned potentials made this structure. NEP89 quenched the two films, and PET-MAD relaxed them, and then, with every mass set to 25 u, melted the middle of the stack at 5000 K, held it at 3200 K for 4.5 ps, cooled it to 1400 K in 9 ps and then to 100 K, and relaxed it. r²SCAN at 500 eV (PAW, Γ point, dipole correction) then relaxed it for up to 12 steps, towards 0.12 eV/Å. Atoms tagged 0 stayed where the potentials put them, and those tagged 2 moved as one body. The undoped stacks' and crystalline oxides' values were calculated beforehand in the DFT code, with the same PAW files. A threshold shift is the vacuum step of a blank, which is the same stack with a layer of HfO₂, less this stack's. The blank's layer has as many cations as this one. What HSE06 adds to the blank is taken from a blank with eight. No cell was tested for whether bonds still join the silica to the hafnia.", "check_against_measurements": "At this dose the method failed its check. With La, Al and Y, mean shifts from the blank were 0.37 V off, where predicting no shift gives 0.29, though the three came out in the measured order. From the stack with no layer, which wasn't the check's zero, they were 0.20 V off. The measured values were interpolated or scaled from other doses, and the other elements and quantities are unchecked at this one. No measured shift was compared for Li.", "limits": "There is no silicon channel, gate metal or fixed charge, and the layer was put at the interface by hand. The potentials have no explicit long-range electrostatics. PET-MAD's energies favour large dipoles more than r²SCAN's do, so it probably exaggerates differences between layers. The slab's free faces can set its gap. The melt's height is fixed by an assumed volume for each oxide, which the added thickness mostly repeats.", "note": "This is one small glass. Its step scatters from glass to glass by 0.6 to 1.2 V, depending on the layer, so only the mean of many is a prediction. A state's shares are as the DFT code divides it among the atoms, and another division would give other shares.", "zero_of_the_shifts": "The blank only adds HfO₂ to HfO₂, which should shift nothing, yet its vacuum step lies 0.41 ± 0.05 V from that of the stack with no layer, for an unknown cause. So the zero of these shifts is unsure by about that much, and those from the blank were mostly more negative than the measured ones.", "threshold_shift_of_all_cells_V": {"mean": -1.073, "standard_error": 0.085, "cells": 125, "mean_from_the_stack_with_no_layer": -0.671}, "r2SCAN": {"vacuum_step_hafnia_less_silica_eV": -3.948, "slab_gap_eV": 0.677, "highest_filled_state_shares": {"Si": 0.04, "O": 0.93, "Hf": 0.0, "Li": 0.03}, "lowest_empty_state_shares": {"Si": 0.0, "O": 0.4, "Hf": 0.6, "Li": 0.0}, "threshold_shift_V": 2.364, "largest_force_left_eV_per_angstrom": 0.079, "dopants": {"Li": {"effective_coordination_number": 3.16, "oxygen_bond_angstrom": 1.931, "share_of_its_oxygens_on_Si": 0.71, "share_of_its_oxygens_on_Hf": 0.38}}, "Si_O_Si_bridges": 40, "oxygens_on_one_Si": 16, "O_O_bonds": 0}, "structure_from_the_learned_potentials": {"cell_angstrom": [10.5, 10.5, 28.0], "elements": "Si Si O O O O O Si O O Si O O O Si O O O Si O O Si Si O O O O Si O O O O Si O Si O Si O Si O O O O O Si O Si Si Si O O Si Si O O O O O O Si O O O O O Si O Si Si O Si O O O O Hf O Hf Hf Hf O O O O O O Hf Hf Hf O O O Hf Hf Hf O O O O O Hf O O O O Hf Hf O O Hf O Hf O O O Hf Hf O O O Hf Hf O O Hf O Hf Hf O Hf O Hf O O O O O O O O O O O O O Li Li Li Li Li O Li Li Li Li Li O O Li Li O O", "tags": "000111010100000011001001000110110001111011011111100000000101101100010110222122122112112112122112112122221111222212121212121111222122111111112222111111111111111111", "positions_angstrom": [[7.484, 8.54, 6.268], [7.099, 0.85, 6.257], [1.597, 6.34, 5.926], [7.209, 0.529, 12.475], [4.37, 5.274, 12.137], [0.58, 0.94, 13.825], [4.735, 9.194, 8.935], [3.612, 10.153, 11.174], [6.748, 2.186, 5.391], [2.754, 0.324, 12.453], [2.865, 2.581, 6.393], [6.34, 3.605, 7.501], [8.898, 7.745, 6.315], [1.711, 3.65, 5.957], [1.023, 4.974, 6.568], [5.766, 0.5, 7.157], [2.08, 6.549, 12.461], [6.208, 3.322, 11.848], [5.43, 6.338, 6.032], [4.28, 2.982, 5.753], [9.024, 1.543, 10.998], [6.027, 9.98, 8.407], [9.657, 0.68, 8.087], [9.989, 3.93, 10.817], [5.428, 6.012, 7.647], [2.886, 7.628, 7.883], [1.308, 4.886, 8.17], [3.001, 5.304, 13.101], [0.194, 7.861, 11.04], [9.919, 5.189, 6.376], [6.836, 0.224, 9.685], [10.14, 6.972, 13.514], [6.574, 5.019, 8.284], [10.076, 2.051, 8.882], [5.82, 3.424, 5.96], [1.525, 2.3, 10.392], [7.817, 0.4, 11.024], [2.098, 4.003, 13.116], [0.807, 7.51, 12.523], [6.456, 7.503, 5.602], [3.746, 0.941, 10.155], [8.547, 9.38, 11.226], [7.07, 8.876, 7.817], [1.177, 8.89, 13.366], [5.177, 4.214, 11.067], [6.188, 4.941, 9.878], [8.562, 6.344, 13.655], [4.588, 1.05, 15.411], [1.225, 10.422, 12.767], [3.097, 2.569, 7.993], [2.08, 8.963, 5.797], [1.762, 10.338, 6.627], [2.645, 7.499, 6.278], [8.332, 1.097, 7.277], [2.472, 10.2, 8.071], [7.482, 9.965, 5.457], [10.321, 6.966, 8.327], [2.702, 8.979, 10.358], [4.007, 6.961, 5.589], [10.027, 9.294, 10.574], [4.863, 9.425, 11.8], [2.395, 1.121, 5.873], [9.758, 9.889, 9.101], [3.93, 3.529, 10.259], [0.201, 0.15, 6.957], [9.241, 6.435, 7.205], [7.943, 5.784, 7.897], [10.346, 2.445, 10.391], [3.154, 8.936, 8.805], [0.471, 10.376, 11.349], [3.006, 2.343, 9.645], [5.884, 4.93, 5.304], [5.553, 4.234, 20.679], [5.556, 7.734, 20.672], [8.081, 0.741, 20.873], [0.504, 7.756, 18.58], [8.078, 7.739, 20.87], [4.297, 0.734, 22.256], [5.197, 0.553, 18.604], [9.547, 4.237, 22.268], [2.827, 7.731, 20.863], [3.273, 2.049, 15.487], [4.523, 6.296, 17.823], [0.306, 0.747, 20.675], [1.236, 2.58, 19.025], [1.999, 7.559, 16.977], [4.298, 4.232, 22.262], [7.596, 2.435, 16.988], [2.697, 9.531, 17.056], [5.587, 2.486, 22.636], [1.356, 4.453, 16.859], [0.302, 4.234, 20.685], [9.547, 7.737, 22.257], [8.002, 5.802, 17.129], [0.209, 4.399, 18.547], [3.147, 2.48, 22.691], [9.613, 9.173, 18.67], [6.312, 2.463, 18.904], [0.338, 9.489, 22.619], [8.352, 2.117, 15.236], [1.715, 9.485, 21.152], [0.305, 7.733, 20.675], [2.831, 0.737, 20.866], [3.148, 9.482, 22.677], [9.7, 6.28, 18.085], [0.05, 0.454, 18.438], [5.415, 4.385, 18.532], [6.55, 4.3, 16.882], [8.397, 5.992, 22.69], [9.55, 0.738, 22.26], [5.558, 0.744, 20.677], [1.711, 2.484, 21.165], [0.744, 9.953, 16.641], [5.586, 9.485, 22.624], [3.269, 0.941, 17.973], [6.963, 5.987, 21.162], [2.286, 2.54, 17.115], [8.078, 4.238, 20.882], [3.71, 3.937, 17.66], [3.148, 5.987, 22.688], [5.76, 7.764, 18.534], [6.966, 9.489, 21.16], [0.444, 1.836, 16.783], [8.933, 9.56, 15.041], [9.813, 0.76, 15.37], [5.72, 1.201, 16.711], [4.296, 7.732, 22.252], [1.71, 5.982, 21.164], [8.4, 9.488, 22.688], [2.927, 5.752, 16.65], [0.337, 5.989, 22.636], [6.963, 2.488, 21.167], [3.323, 5.738, 14.727], [8.545, 6.201, 15.325], [8.716, 0.879, 17.636], [1.639, 9.503, 19.015], [6.79, 5.921, 19.038], [1.518, 5.949, 19.091], [6.657, 9.625, 19.023], [7.486, 7.529, 13.379], [8.399, 2.487, 22.696], [5.586, 5.986, 22.628], [0.339, 2.484, 22.639], [2.827, 4.233, 20.879], [8.905, 3.856, 17.791], [7.621, 8.144, 15.25], [5.541, 0.182, 12.876], [8.086, 9.469, 17.715], [10.415, 8.387, 14.908], [10.33, 5.049, 9.291], [4.33, 9.15, 18.242], [8.095, 9.411, 13.172], [0.041, 4.364, 12.594], [2.757, 2.333, 13.524], [1.496, 6.562, 8.802], [8.007, 4.007, 11.502], [3.926, 10.053, 15.597], [5.32, 1.43, 14.103], [5.906, 7.877, 12.219], [6.739, 2.242, 13.231], [7.128, 7.691, 17.1], [8.605, 4.956, 12.945]]}, "structure_after_r2SCAN": {"cell_angstrom": [10.5, 10.5, 28.0], "elements": "Si Si O O O O O Si O O Si O O O Si O O O Si O O Si Si O O O O Si O O O O Si O Si O Si O Si O O O O O Si O Si Si Si O O Si Si O O O O O O Si O O O O O Si O Si Si O Si O O O O Hf O Hf Hf Hf O O O O O O Hf Hf Hf O O O Hf Hf Hf O O O O O Hf O O O O Hf Hf O O Hf O Hf O O O Hf Hf O O O Hf Hf O O Hf O Hf Hf O Hf O Hf O O O O O O O O O O O O O Li Li Li Li Li O Li Li Li Li Li O O Li Li O O", "tags": "000111010100000011001001000110110001111011011111100000000101101100010110222122122112112112122112112122221111222212121212121111222122111111112222111111111111111111", "positions_angstrom": [[7.484, 8.54, 6.268], [7.099, 0.85, 6.257], [1.597, 6.34, 5.926], [7.172, 0.612, 12.478], [4.256, 5.436, 12.038], [0.135, 0.962, 13.488], [4.735, 9.194, 8.935], [3.498, 10.163, 11.18], [6.748, 2.186, 5.391], [2.555, 0.349, 12.399], [2.865, 2.581, 6.393], [6.34, 3.605, 7.501], [8.898, 7.745, 6.315], [1.711, 3.65, 5.957], [1.023, 4.974, 6.568], [5.766, 0.5, 7.157], [1.873, 6.616, 12.342], [6.112, 3.47, 11.913], [5.43, 6.338, 6.032], [4.28, 2.982, 5.753], [8.976, 1.638, 10.999], [6.027, 9.98, 8.407], [9.657, 0.68, 8.087], [9.967, 3.997, 10.735], [5.428, 6.012, 7.647], [2.886, 7.628, 7.883], [1.308, 4.886, 8.17], [2.836, 5.396, 12.93], [-0.018, 7.824, 10.968], [9.919, 5.189, 6.376], [6.782, 0.278, 9.697], [9.932, 7.053, 13.476], [6.574, 5.019, 8.284], [10.076, 2.051, 8.882], [5.82, 3.424, 5.96], [1.503, 2.328, 10.416], [7.78, 0.488, 11.006], [2.013, 4.05, 12.903], [0.592, 7.555, 12.448], [6.456, 7.503, 5.602], [3.694, 0.961, 10.191], [8.479, 9.463, 11.202], [7.07, 8.876, 7.817], [0.933, 8.962, 13.256], [5.112, 4.304, 11.04], [6.149, 4.964, 9.871], [8.396, 6.318, 13.47], [4.039, 1.104, 15.007], [1.004, 10.463, 12.576], [3.097, 2.569, 7.993], [2.08, 8.963, 5.797], [1.762, 10.338, 6.627], [2.645, 7.499, 6.278], [8.332, 1.097, 7.277], [2.472, 10.2, 8.071], [7.482, 9.965, 5.457], [10.321, 6.966, 8.327], [2.659, 8.969, 10.345], [4.007, 6.961, 5.589], [9.892, 9.254, 10.442], [4.724, 9.415, 11.849], [2.395, 1.121, 5.873], [9.578, 9.836, 8.994], [3.879, 3.539, 10.299], [0.201, 0.15, 6.957], [9.241, 6.435, 7.205], [7.943, 5.784, 7.897], [10.329, 2.506, 10.362], [3.154, 8.936, 8.805], [0.425, 10.335, 11.088], [2.972, 2.362, 9.627], [5.884, 4.93, 5.304], [4.868, 4.334, 20.267], [4.87, 7.835, 20.26], [7.396, 0.841, 20.461], [-0.152, 7.848, 18.168], [7.393, 7.839, 20.458], [3.611, 0.834, 21.844], [4.541, 0.648, 18.194], [8.861, 4.337, 21.856], [2.141, 7.831, 20.451], [2.754, 2.119, 15.097], [3.843, 6.382, 17.559], [-0.379, 0.847, 20.263], [0.589, 2.65, 18.604], [1.307, 7.678, 16.563], [3.613, 4.332, 21.85], [6.976, 2.524, 16.617], [2.09, 9.627, 16.641], [4.901, 2.586, 22.224], [0.716, 4.548, 16.435], [-0.383, 4.335, 20.273], [8.862, 7.838, 21.845], [7.386, 5.866, 16.819], [-0.413, 4.472, 18.123], [2.462, 2.58, 22.279], [8.995, 9.263, 18.144], [5.654, 2.556, 18.53], [-0.347, 9.589, 22.207], [7.711, 2.2, 14.873], [1.03, 9.585, 20.74], [-0.381, 7.833, 20.263], [2.145, 0.838, 20.454], [2.463, 9.582, 22.265], [9.02, 6.335, 17.889], [-0.566, 0.588, 17.984], [4.752, 4.477, 18.128], [5.913, 4.395, 16.514], [7.712, 6.093, 22.278], [8.865, 0.839, 21.848], [4.872, 0.845, 20.265], [1.026, 2.585, 20.753], [0.186, 10.142, 16.207], [4.901, 9.586, 22.212], [2.621, 1.041, 17.564], [6.278, 6.087, 20.75], [1.657, 2.63, 16.618], [7.393, 4.338, 20.47], [3.041, 4.006, 17.299], [2.463, 6.088, 22.276], [5.131, 7.866, 18.12], [6.28, 9.589, 20.748], [-0.222, 1.978, 16.336], [8.428, 9.59, 14.808], [9.221, 0.861, 14.874], [5.136, 1.268, 16.331], [3.61, 7.832, 21.84], [1.025, 6.082, 20.752], [7.714, 9.588, 22.276], [2.285, 5.864, 16.368], [-0.348, 6.089, 22.224], [6.277, 2.589, 20.755], [3.01, 5.848, 14.568], [8.177, 6.249, 15.126], [8.078, 1.02, 17.334], [0.988, 9.591, 18.616], [6.132, 6.021, 18.66], [0.919, 6.028, 18.667], [6.016, 9.721, 18.614], [7.269, 7.414, 13.061], [7.714, 2.587, 22.284], [4.901, 6.086, 22.216], [-0.347, 2.584, 22.227], [2.142, 4.334, 20.467], [8.28, 3.939, 17.407], [7.199, 8.085, 14.906], [5.504, 0.19, 12.768], [7.456, 9.604, 17.211], [10.077, 8.568, 14.767], [10.329, 5.124, 9.237], [3.684, 9.239, 17.859], [7.812, 9.267, 12.932], [0.019, 4.397, 12.475], [2.924, 2.418, 12.892], [1.504, 6.557, 8.729], [7.967, 3.943, 11.455], [3.38, 10.117, 15.233], [4.81, 1.512, 13.715], [5.591, 7.7, 12.026], [6.489, 2.287, 13.209], [6.469, 7.737, 16.676], [8.623, 4.905, 12.861]]}, "run_times": ["melt and quench of 2 cells with the learned potential PET-MAD, 64 runs (162 atoms): 2,382 to 5,534 s each on 4 vCPUs (AMD EPYC, Intel Xeon).", "r²SCAN relaxation, 125 runs (162 atoms): 84 to 815 s each on 16 vCPUs (AMD EPYC, Intel Xeon).", "HSE06 single point, 4 runs (162 atoms): 413 to 590 s each on 16 vCPUs (AMD EPYC)."]}